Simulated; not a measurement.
{"formula": "KScGeTe3", "space_group": "P2_1/m", "property": "refractive index and optical absorption", "method": {"name": "r²SCAN+rVV10 by independent particles, moved to HSE06's gap, without excitons, local fields, phonons or spin–orbit coupling", "program": "dft", "known_error": "In our tests on 54 crystals with direct gaps over 1.2 eV, it missed the refractive index measured below the gap by 3% on average, while Abbe numbers were about a quarter too high, and absorption near the edge was often only half the measured."}, "notes": ["If p, d or f levels of Te form a band edge, spin–orbit coupling mixes them, which can brighten a weak or forbidden transition, though not one that parity forbids, and can shrink the spread between polarisations.", "The onsets share the error of HSE06's gap. In our tests on 150 semiconductors to which it gave 1 to 4 eV, HSE06 missed the measured gap by 0.3 eV on average, and was up to about 1 eV too narrow in ionic ones.", "The remaining notes are on the crystal's structure and ground state.", "Without spin–orbit coupling, a narrow gap in r²SCAN+rVV10 of a compound of Sb, Te, Hg or Tl can be too wide as well as too narrow.", "With spin–orbit coupling a gap in r²SCAN+rVV10 is usually too narrow, so it needn't be nearer the real one than the gap without."], "caution": "Some of these results are doubtful; see the notes after them.", "values": {"refractive_index_at_long_wavelengths": 3.12, "electronic_permittivity": 9.74, "refractive_index_at_589_nm": 3.46, "refractive_index_at_589_nm_by_polarisation": {"along b": 3.64, "at 32° from c": 3.2, "at 52° from a": 3.75}, "birefringence_at_long_wavelengths": 0.768, "birefringence_at_589_nm": 0.556, "abbe_number": null, "onset_of_direct_absorption_at_1_per_μm_eV": 1.37, "onset_above_band_gap_eV": 0.18, "onset_of_direct_absorption_at_10_per_μm_eV": 1.73, "direct_absorption_at_589_nm_per_μm": 18, "efficiency_of_an_ideal_solar_cell_0.5_μm_thick_by_direct_absorption_percent": 27.9}, "structure": {"cell": {"a": 8.949, "b": 4.147, "c": 11.17, "beta": 110.05}, "sites": [["K", "2e", 0.2247, 0.25, 0.2769], ["Sc", "2e", 0.6311, 0.25, 0.1577], ["Ge", "2e", 0.1183, 0.25, 0.5502], ["Te", "2e", 0.119, 0.25, 0.7882], ["Te", "2e", 0.6103, 0.25, 0.8934], ["Te", "2e", 0.6627, 0.25, 0.4316]], "relaxed_in": "r²SCAN+rVV10", "starting_structure": "a calculated one from the Alexandria database"}, "ground_state": {"method": "r²SCAN+rVV10", "program": "dft", "energy_above_hull_meV_per_atom": 12, "magnetic_order": "none"}, "notes_on_the_results": {"notes": ["Every transition is moved up by 0.28 eV, which makes the least direct gap 1.28 eV, as in HSE06. The band gap in HSE06 is 1.19 eV, and without phonons nothing is absorbed between the two.", "The transition across r²SCAN+rVV10's least direct gap, at Γ, is weak: its Kane energy 2|p|²/m is 0.26 eV, as a mean over polarisations. The first transition at that point whose mean Kane energy is 1 eV or more lies 0.50 eV higher.", "Some polarisation reaches 1 per μm at 1.29 eV, and at 1.90 eV all of them do, a spread of 0.61 eV. The first polarisation lies perpendicular to the bc plane and the last at 13° from c, 79° apart.", "Up to 8 eV, the mean ε₂, smoothed by 0.1 eV, has peaks of 11 at 2.8 eV and 10 at 4.0 eV.", "Light of 589 nm lies above the direct gap, so the index there is the real part of a complex one, which we haven't tested and which can change fast with the wavelength. The mean index rises by 0.0995 from 656 to 486 nm, for an Abbe number of 24.7, which doesn't count, since the crystal absorbs at or near those wavelengths.", "Sunlight (AM1.5G) offers 40.5 mA/cm² above the band gap of 1.19 eV, of which a film 500 nm thick on a mirror, with no reflection at its front, absorbs 34.0 by direct transitions. With only the radiative loss of a perfect absorber with that gap, a film's efficiency would be 27.9%.", "Spin–orbit coupling, which is left out, narrows the least direct gap by 0.19 eV, and may move the onsets by as much."]}, "run_times": {"this_property": ["HSE06 single point with band energies (12 atoms, 48 k-points, bands at 6 k-points): 31 s on 32 vCPUs (Intel Xeon).", "r²SCAN+rVV10 single point with independent-particle optics (12 atoms, 84 k-points, 42-point k-mesh for the optics, 160 bands, k·p interpolation between the k-points): 36 s on 16 vCPUs (Intel Xeon).", "r²SCAN+rVV10 single point with independent-particle optics (12 atoms, 84 k-points, 1 k-point for the optics, 30 empty bands): 17 s on 16 vCPUs (Intel Xeon).", "Together these used 31 vCPU-minutes."]}}